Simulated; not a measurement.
{"formula": "AgPdF3", "space_group": "P2_1/m", "property": "lattice thermal conductivity", "of": {"temperature_K": 600}, "method": {"name": "the phonons' Boltzmann equation with three-phonon, four-phonon and isotope scattering, and wave-like tunnelling between branches, on forces from r²SCAN", "program": "The DFT code, phono3py 4.13 and FourPhonon 1.3, with our own scripts for the force constants", "known_error": "In our tests near 300 K, some in PBEsol, crystals that were too anharmonic for this method or had imaginary modes came out at 0.3 to 4 times the measured value."}, "notes": ["The crystal is taken as perfectly ordered, and any mixing of its elements on one kind of site, as in a solid solution, would usually lower the conductivity, and greatly if their masses differ widely.", "An element's sites are numbered in the order in which the structure lists them.", "Wavevectors q are in the reciprocal axes of the conventional cell.", "The remaining notes are on the crystal's structure and ground state.", "r²SCAN puts Cu's and Ag's filled d levels too high, so such a compound's gap is typically 1 to 2 eV too narrow, and can close."], "caution": "Some of these results are doubtful; see the notes after them.", "structure": {"cell": {"a": 4.33, "b": 6.733, "c": 4.87, "beta": 96.83}, "sites": [["Ag", "2e", 0.3366, 0.25, 0.413], ["Pd", "2a", 0, 0, 0], ["F", "2e", 0.8316, 0.25, 0.8203], ["F", "4f", 0.2878, 0.5182, 0.7202]], "relaxed_in": "r²SCAN", "starting_structure": "a calculated one from the Alexandria database"}, "values": {"conductivity_W_per_m_K": null}, "ground_state": {"method": "r²SCAN", "program": "dft", "energy_above_hull_meV_per_atom": 7, "magnetic_order": "none"}, "notes_on_the_results": {"notes": ["The conductivity isn't settled, since in displacements as large as thermal motion's at 600 K the cubic forces are 31.4% of the harmonic ones, and we trust force constants of the lattice at rest only up to 30%. The fitted force constants give no imaginary phonon.", "Its phonons' widths are on average 15.1% of their frequencies, counting none as over 100%, where we trust this perturbation theory only up to 8%. Without four-phonon scattering, whose calculated rates are unsure once they are so high, the mean width would be 8.9%. The solution itself came to 0.98 W/(m K), as a mean over directions. That and the figures below may be far off, and count as no values. In our tests, crystals that were too anharmonic mostly came out at 0.4 to 0.9 times their measured conductivities, but CuI at 4 times. The force constants were fitted to the forces in 142 randomly displaced supercells, with Born charges found by perturbation theory with r²SCAN.", "By direction, the solution came to 0.69 W/(m K) along a, 1.43 along b and 0.92 along c, and its principal values are 0.33, 1.18 and 1.43. The lowest lies 34° from the normal to b and c.", "The heat capacity is 2.83 MJ/(m³ K). In displacements as large as classical thermal motion's, the cubic forces are 31% of the harmonic ones. The strongest bonds set that figure, which says little of a loosely held atom. Over all the modes, most of which carry little heat, the phonons' widths are on average 15.1% of their frequencies, and would be 8.9% without four-phonon scattering. Four-phonon collisions make 32% of the scattering of those that carry the heat.", "Half of the heat is carried by phonons below 52 cm⁻¹, and nine tenths below 384, in a spectrum that reaches 576 and whose widest gap runs from 293 to 334. Half is carried by free paths of over 1.2 nm, in modes that hold 4.8% of the heat capacity. Half is carried by phonons that are faster than 1.8 km/s, and half by those that live longer than 0.81 ps. These medians follow whichever modes still carry the heat, so more scattering can raise them. Those figures are of the mean over directions. In the worst one, half of the heat is carried by modes that hold 0.56% of the heat capacity, and the carriers' velocities have a median component that way of 1.0 km/s, and their lifetimes a median of 1.5 ps. In the best, those are 4.6%, 1.7 km/s and 0.46 ps.", "By frequency, in steps of 50 cm⁻¹ from zero, the shares of the heat are 49, 20, 7, 6, 1, 1, 1, 6, 3 and 2%, with 3% above 500. By branch, counted from the lowest at each wavevector, the first 6 carry 21, 16, 17, 4, 3 and 2%, and the other 24 together 36%.", "These are the 8 modes with the largest shares of the heat on this mesh of 1,001 wavevectors, each with its number of equivalent wavevectors, its frequency, speed and lifetime, and their joint share: branch 3 at q = (0, 0, 1/11), ×2, 21 cm⁻¹, 3.6 km/s, 9.0 ps, 2.1%; branch 3 at q = (1/13, 0, 0), ×2, 15 cm⁻¹, 3.2 km/s, 11 ps, 1.9%; branch 3 at q = (0, 1/7, 0), ×2, 25 cm⁻¹, 3.5 km/s, 6.6 ps, 1.7%; branch 3 at q = (0, 1/7, 1/11), ×4, 35 cm⁻¹, 3.6 km/s, 2.7 ps, 1.2%; branch 1 at q = (1/13, 0, −1/11), ×2, 2 cm⁻¹, 2.3 km/s, 11 ps, 1.0%; branch 3 at q = (1/13, 1/7, 0), ×4, 31 cm⁻¹, 3.2 km/s, 2.8 ps, 1.0%; branch 2 at q = (1/13, 1/7, −1/11), ×4, 18 cm⁻¹, 1.8 km/s, 7.3 ps, 0.7%; branch 1 at q = (1/13, 1/7, 0), ×4, 9 cm⁻¹, 1.6 km/s, 8.0 ps, 0.7%. The modes nearest Γ also stand for the longer waves that the mesh misses, so their shares, and those of the lowest frequencies, depend on the mesh. The four-phonon rates are sampled at random, so the lifetime and share of a mode that is scattered mostly that way can be far off.", "It would be 37% higher without four-phonon scattering, the same with one isotope of each element, and 2% lower by relaxation times, which treat every collision as resisting the flow. Tunnelling between modes gives 39% of it, or 0.39 W/(m K), which is left out of the shares of the heat above. Our own correction for the longest sound waves, which phono3py's mesh samples poorly, gives 4% of the conductivity. In grains of 100 nm, whose walls scatter every phonon, it is 0.95 W/(m K), or 97% as much. That includes 0.39 W/(m K) of tunnelling, which was calculated again with the walls' scattering added to the modes' widths. Of the heat in those grains, tunnelling aside, half is carried below 56 cm⁻¹ and nine tenths below 384, and the lowest three branches carry 53%. With tunnelling, the conductivity within such a grain is 0.67 W/(m K) along a, 1.40 along b and 0.88 along c. Tunnelling isn't calculated again for the mean values without four-phonon scattering and with one isotope of each element, but is held at 0.39 W/(m K).", "By the fitted force constants, the lowest optical mode at Γ is 47 cm⁻¹, with 80% of its kinetic energy on Ag and 20% on F (11% on F2); and the lowest mode of the waves that double the cell, at q = (1/2, 0, 1/2), is 29 cm⁻¹, with 43% of its kinetic energy on Ag, 38% on Pd and 19% on F (13% on F2). Under 40 cm⁻¹ the fit can be off by tens of cm⁻¹, and can hide a weak instability. A mode can be low because its atoms are heavy, so these shares needn't show which atom is held most loosely.", "At 600 K its phonons are strongly damped. Heat then also shifts their frequencies, which is left out, and can change the value by a third or more.", "A separate calculation of its harmonic spectrum, by frozen waves, found no imaginary mode at its own wavevectors."]}, "run_times": {"this_property": ["Drawing of randomly displaced supercells: 2 s on 4 vCPUs (AMD EPYC).", "r²SCAN single point, 80 runs: from 6 s (50 atoms, 2×2×2 k-mesh) to 24 s (50 atoms, 3×3×3 k-mesh) on 16 vCPUs (AMD EPYC), summing to 15 min.", "r²SCAN single point, 66 runs: from 14 s (30 atoms, 18 k-points) to 36 s (40 atoms, 12 k-points) on 4 vCPUs (AMD EPYC), summing to 26 min.", "r²SCAN DFPT permittivity and Born charges with their ground state (10 atoms, 252 k-points, further k-points of its own for the field's response): 67 s on 16 vCPUs (AMD EPYC).", "phono3py and FourPhonon, phonon Boltzmann transport with three-phonon scattering and randomly sampled four-phonon processes, after a fit of force constants to given forces (10 atoms, 1,001 three-phonon q-points): 5.9 min on 16 vCPUs (AMD EPYC).", "Together these used 7.7 vCPU-hours."]}}